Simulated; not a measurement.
{"formula": "GaP3O9", "space_group": "Cc", "property": "Pockels effect", "method": {"name": "r²SCAN perturbation theory for χ⁽²⁾, the Raman tensors, the Born charges and the vibrations at Γ, in a clamped cell at 0 K and at low optical frequency", "program": "The DFT code, with our own scripts for combining those by Veithen, Gonze and Ghosez's formula", "known_error": "In our tests on ten bulk crystals with gaps over 1.5 eV in r²SCAN, a main entry was typically 16% from the measured one and 0.6 to 1.3 times it, but three or four times off against films of AlN and GaN, and other entries were rougher."}, "notes": ["r is in Voigt's notation, with x along a, y along b and z normal to both. Symmetry gives the entries that aren't listed, and all change sign in the inverted crystal.", "Each largest value is over all polarisations of the light and directions of the field. The field's sense, which isn't given, is the one that makes r positive, and its parts' signs follow that.", "A field E changes the refractive index n by −n³rE/2.", "The electrons' and the ions' parts are given for the six largest entries only.", "The remaining notes are on the crystal's structure and ground state.", "A crystal with this formula and space group has been made, but this one began from another, predicted structure, and needn't have the same arrangement of atoms.", "The gap in r²SCAN is typically 20 to 30% too narrow, by our tests."], "caution": "The crystal's structure or ground state is in some doubt; see the notes after the results.", "values": {"largest_r_pm_per_V": 0.64, "largest_n3r_pm_per_V": 2.7, "largest_n3r_over_the_permittivity_along_the_field_pm_per_V": 0.47, "of_the_largest_r": {"light_polarised": "along b", "field": "at θ = 27° from z and φ = 0° from x", "electrons_part_pm_per_V": 0.33, "ions_part_pm_per_V": 0.31, "clamped_permittivity_along_the_field": 5.75, "vibrations_that_give_most": [{"frequency_cm-1": 415, "part_pm_per_V": 0.19, "kinetic_energy": "89% on O and 11% on P"}, {"frequency_cm-1": 212, "part_pm_per_V": 0.15, "kinetic_energy": "63% on O and 31% on Ga"}]}, "r_pm_per_V": {"r23": 0.57, "r42": 0.38, "r21": 0.29, "r11": 0.29, "r33": -0.11, "r51": -0.11, "r13": -0.1, "r62": 0.07, "r53": -0.05, "r31": 0.05}, "electrons_parts_pm_per_V": {"r23": 0.34, "r42": 0.34, "r21": 0.06, "r11": 0.12, "r33": -0.21, "r51": -0.07}, "ions_parts_pm_per_V": {"r23": 0.23, "r42": 0.04, "r21": 0.23, "r11": 0.16, "r33": 0.1, "r51": -0.05}, "refractive_indices_for_light_polarised": {"at θ = 18° from z and φ = 0° from x": 1.609, "along b": 1.617, "at θ = 72° from z and φ = 180° from x": 1.625}}, "structure": {"cell": {"a": 13.005, "b": 6.403, "c": 9.331, "beta": 126.53}, "sites": [["Ga", "4a", 0, 0.239, 0], ["P", "4a", 0.1354, 0.1022, 0.8214], ["P", "4a", 0.2432, 0.4513, 0.7362], ["P", "4a", 0.3628, 0.0859, 0.676], ["O", "4a", 0.026, 0.1154, 0.8327], ["O", "4a", 0.1186, 0.0378, 0.1819], ["O", "4a", 0.1524, 0.4046, 0.0892], ["O", "4a", 0.1656, 0.3294, 0.7906], ["O", "4a", 0.2653, 0.0525, 0.0084], ["O", "4a", 0.2783, 0.2832, 0.6465], ["O", "4a", 0.3589, 0.4596, 0.4028], ["O", "4a", 0.3988, 0.0277, 0.3392], ["O", "4a", 0.4684, 0.1514, 0.6659]], "relaxed_in": "r²SCAN", "starting_structure": "a calculated one from the Alexandria database"}, "ground_state": {"method": "r²SCAN", "program": "dft", "energy_above_hull_meV_per_atom": 8, "magnetic_order": "none"}, "notes_on_the_results": {"notes": ["The electrons' response keeps r²SCAN's own gap, which is about 6.0 eV on its k-mesh, though a mesh can miss the band edges. The cell is clamped, as above its acoustic resonances, so the part that a piezoelectric strain adds is left out.", "The product n³r is largest for about the same light and field as r.", "The ratio of n³r to the clamped permittivity along the field is largest for about the same light and field as r.", "The remaining notes are on the crystal's structure and ground state.", "The crystal lies 8 meV per atom above another structure of this formula, one from the Materials Project in space group Cc too but with its atoms arranged differently."]}, "run_times": {"this_property": ["r²SCAN DFPT Raman tensors and χ⁽²⁾ with their ground state (26 atoms, 18 k-points, further k-points of its own for the field's response): 50 s on 16 vCPUs (Intel Xeon).", "r²SCAN DFPT Γ-point phonons, permittivity and Born charges with their ground state (26 atoms, 36 k-points, further k-points of its own for the field's response): 2.0 min on 16 vCPUs (Intel Xeon).", "Together these used 45 vCPU-minutes."]}}